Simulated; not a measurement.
{"formula": "YWN3", "space_group": "Pmc2_1", "property": "piezoelectric response", "method": {"name": "r²SCAN, from the Berry phases and stresses of strained cells, the Born charges and the vibrations at Γ, at 0 K", "program": "dft", "known_error": "In our tests of r²SCAN on three crystals like wurtzite, d₃₃ was 2 to 20% from the measured one, and a soft crystal's coefficients, or those whose electrons' and atoms' parts largely cancel, can be much further off."}, "notes": ["The coefficients are the independent ones of one domain, in Voigt's notation, with x along a and y in the plane of a and b. e is for a held strain, and d for a free crystal. Both change sign in the inverted crystal.", "The values leave out spin–orbit coupling.", "The remaining notes are on the crystal's structure and ground state.", "The gap in r²SCAN is typically 20 to 30% too narrow, by our tests.", "With spin–orbit coupling a gap in r²SCAN is usually too narrow, so it needn't be nearer the real one than the gap without."], "caution": "The crystal's structure or ground state is in some doubt; see the notes after the results.", "structure": {"cell": {"a": 3.576, "b": 5.96, "c": 6.075}, "sites": [["Y", "2a", 0, 0.1538, 0], ["W", "2b", 0.5, 0.3088, 0.4706], ["N", "2a", 0, 0.2293, 0.373], ["N", "2b", 0.5, 0.1043, 0.7016], ["N", "2b", 0.5, 0.4162, 0.0949]], "relaxed_in": "r²SCAN", "starting_structure": "a calculated one from the Materials Project"}, "values": {"largest_longitudinal_e_C_per_m2": 3.41, "largest_longitudinal_d_pC_per_N": 20.7, "largest_shear_d_pC_per_N": 18.3, "size_of_hydrostatic_d_pC_per_N": 14.0, "largest_longitudinal_g_mV_m_per_N": 100, "largest_thickness_coupling_k2_percent": 29.2, "largest_shear_thickness_coupling_k2_percent": 10.6, "largest_clamped_film_e31f_C_per_m2": 1.56, "largest_harvesting_figure_GPa": 12.3, "e_C_per_m2": {"e15": 1.15, "e24": 0.67, "e31": 0.64, "e32": 0.13, "e33": 3.41}, "d_pC_per_N": {"d15": 12.6, "d24": 9.1, "d31": -5.2, "d32": -1.5, "d33": 20.7}, "elastic_constants_GPa": {"C11": 343, "C12": 182, "C13": 130, "C22": 270, "C23": 71.4, "C33": 202, "C44": 74.1, "C55": 91.3, "C66": 108}}, "ground_state": {"method": "r²SCAN", "program": "dft", "energy_above_hull_meV_per_atom": 37, "magnetic_order": "none"}, "notes_on_the_results": {"notes": ["The longitudinal e is largest in size along c, at +3.41 C/m². Of that, +0.39 comes from the electrons with the atoms held, and +3.02 from the atoms' shifts.", "A plate's most nearly longitudinal thickness vibration has a coupling k² of up to 29.2%, with the plate's normal along c. Along it, the static permittivity with the cell held is 15.7, and the stiffness against stretching is 202 GPa. A shear thickness vibration's k² is up to 10.6%, with the normal along (x, y, z) = (0.65, 0.00, 0.76). Its motion is along (x, y, z) = (−0.69, 0.00, 0.73), with an e of 1.17 C/m² in size and a stiffness at zero field of 66.2 GPa. The static permittivity along that normal is 19.8.", "In a film that its substrate holds in the plane, the transverse coefficient e₃₁,f, which is the charge on its faces for a stretch in the plane, is up to 1.56 C/m² in size, with the film's normal along c. With that normal, e₃₁,f is −1.56 C/m² for a stretch along (x, y, z) = (1.00, 0.00, 0.00), against −1.07 for one across that. Of the −1.56, +0.62 comes from the electrons with the atoms held, and −2.18 from the atoms' shifts, to which the vibration at 553 cm⁻¹ (94% N, by kinetic energy) gives −1.54. The harvesting figure e₃₁,f²/ε is up to 12.3 GPa, with the normal along c, where the film's relative permittivity is 22.2.", "In size, the largest longitudinal d is 20.7 pC/N, along c. The largest voltage coefficient g of a plate with electrodes on its faces, which is d over the free crystal's permittivity, both along its normal, is 100 mV m/N, along c. The largest shear coefficient of any cut is 18.3 pC/N in size, with the field along (x, y, z) = (0.70, 0.00, 0.71), and the shear in a plane that contains the field. The hydrostatic coefficient, which is the polarisation that an equal pressure on all sides gives, is 14.0 pC/N in size. For a field along the polar axis, in whichever sense gives the larger result, the least of the three principal strain coefficients is −5.2 pC/N.", "The remaining notes are on the crystal's structure and ground state.", "The crystal lies 37 meV per atom above another structure of this formula, one from our own calculations in space group Pnma."]}, "run_times": {"this_property": ["r²SCAN DFPT Γ-point phonons, permittivity and Born charges with their ground state (10 atoms, 128 k-points, further k-points of its own for the field's response): 43 s on 16 vCPUs (Intel Xeon).", "r²SCAN single point with Berry-phase polarisation, 7 runs (10 atoms, 140 k-points): 12 to 22 s each on 4 vCPUs (Intel Xeon), summing to 2.0 min.", "Together these used 20 vCPU-minutes."]}}